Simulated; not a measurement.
{"formula": "CaFeNiGe2", "space_group": "I-4m2", "property": "relaxed structure and formation energy", "method": {"name": "r²SCAN", "program": "dft", "known_error": "On magnetic metals in our tests, it missed measured formation enthalpies by 0.08 eV per atom and volumes by 2% on average. Its competing phases and elements may have used any of our builds. Put on one zero, their energies agreed within 0.13 meV per atom in nine of ten, but about one magnetic run in fifty ended in another state."}, "notes": ["A learned potential took the relaxation's first steps, and DFT finished it. No distortion of lower symmetry was looked for, except any that an order of spins or orbitals brings, so the crystal may be unstable against one.", "The hull is built from a list of measured and predicted phases of these elements, in the same method. Most of those were relaxed by a learned potential and then loosely by DFT, which in a few left the potential's cell as it was.", "In our tests the cohesive energies of 22 transition metals missed by 0.4 eV per atom on average, and a compound carries its elements' errors in proportion.", "The states at the Fermi level are averaged over about 0.1 eV.", "Our list of phases has no other structure of this formula, so none was compared.", "r²SCAN puts the magnetic metals Cr, Fe and Co too low in energy beside many of their compounds, so one that has been made can seem unstable, most of all where that element is among its competing phases. In our tests, the formation energies of CoSb, Co₂P, Zr₂Co, HfCo₂, FeGe, FeSi and Cr₃Si lay about 0.1 to 0.2 eV per atom above measured ones, but those of Pt's alloys with Cr or Fe (CrPt₃, FePt, FePt₃ and Fe₃Pt) lay about as far below.", "r²SCAN can give a metal moments that are too large, or that the real one lacks, and can choose the wrong order."], "values": {"formation_energy_eV_per_atom": -0.415, "energy_above_hull_meV_per_atom": 46, "cohesive_energy_eV_per_atom": 4.25, "band_gap_eV": 0.0, "states_at_fermi_level_per_eV_per_atom": 0.46, "unenhanced_sommerfeld_coefficient_mJ_per_K2_per_mol_of_atoms": 1.08, "density_g_per_cm3": 5.91, "volume_Å3_per_atom": 16.86, "magnetic_order": "antiferromagnetic", "kind_of_order_is_decided_in_this_method": true, "net_moment_μB_per_formula_unit": 0.0, "dimensions_of_bonding": 3, "is_polar": false, "nearest_neighbours_Å": {"Fe–Ge": 2.39, "Ni–Ge": 2.39, "Ca–Ge": 3.14}, "neighbours": {"Ca": "8 Ge at 3.14 Å, 4 Fe at 3.28 Å and 4 Ni at 3.28 Å", "Fe": "4 Ge at 2.39 Å, 4 Ni at 2.86 Å and 4 Ca at 3.28 Å", "Ni": "4 Ge at 2.39 Å, 4 Fe at 2.86 Å and 4 Ca at 3.28 Å", "Ge": "2 Fe at 2.39 Å, 2 Ni at 2.39 Å, 1 Ge at 2.63 Å and 4 Ca at 3.14 Å"}, "lowest_mixture_of_other_formulas": [{"formula": "CaNiGe2", "space_group": "Cmcm", "share_of_atoms": 0.622, "formation_energy_eV_per_atom": -0.57, "structure_is_from": "the Materials Project"}, {"formula": "Fe9Ge", "space_group": "C2/m", "share_of_atoms": 0.222, "formation_energy_eV_per_atom": -0.05, "structure_is_by_analogy": true}, {"formula": "CaNi2Ge2", "space_group": "I4/mmm", "share_of_atoms": 0.111, "formation_energy_eV_per_atom": -0.557, "structure_is_from": "the Materials Project"}, {"formula": "CaGe", "space_group": "Cmcm", "share_of_atoms": 0.044, "formation_energy_eV_per_atom": -0.757, "structure_is_from": "the Materials Project"}], "energy_above_that_mixture_meV_per_atom": 46}, "structure": {"cell": {"a": 4.038, "c": 10.342}, "sites": [["Ca", "2a", 0, 0, 0], ["Fe", "2c", 0, 0.5, 0.25], ["Ni", "2d", 0, 0.5, 0.75], ["Ge", "4e", 0, 0, 0.373]], "relaxed_in": "r²SCAN", "before_relaxation": {"source": "a calculated one from the Alexandria database", "space_group": "I-4m2", "cell": {"a": 3.987, "c": 10.417}, "sites": [["Ca", "2a", 0, 0, 0], ["Fe", "2c", 0, 0.5, 0.25], ["Ni", "2d", 0, 0.5, 0.75], ["Ge", "4e", 0, 0, 0.3703]]}}, "notes_on_the_results": {"notes": ["The formation energy is relative to fcc Ca, ferromagnetic bcc Fe, ferromagnetic fcc Ni and diamond Ge."]}, "run_times": {"relaxation_and_ground_state": ["The learned potential PET-OMat, first guess at the structure, which DFT may not use (5 atoms): 9 s on 4 vCPUs (AMD EPYC).", "r²SCAN single point, 7 runs: from 8 s (5 atoms, 128 k-points, spin-polarised) to 41 s (10 atoms, 256 k-points, spin-polarised, light settings) on 4 vCPUs (AMD EPYC), summing to 2.4 min.", "r²SCAN single point, 2 runs (10 atoms, spin-polarised): 12 s (576 k-points) and 18 s (288 k-points, light settings) on 16 vCPUs (AMD EPYC).", "r²SCAN relaxation (5 atoms, 512 k-points, spin-polarised, 6 steps): 33 s on 4 vCPUs (AMD EPYC).", "r²SCAN relaxation, 2 runs (spin-polarised, 5 steps): 16 s (5 atoms, 1,125 k-points) and 16 s (10 atoms, 256 k-points) on 16 vCPUs (AMD EPYC).", "r²SCAN single point with band energies (10 atoms, 576 k-points, bands at 148 k-points, spin-polarised): 33 s on 16 vCPUs (AMD EPYC).", "Together these used 38 vCPU-minutes."]}}